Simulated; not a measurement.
{"formula": "Na4PuO5", "space_group": "I4/m", "property": "band gap", "method": {"name": "HSE06, without phonons or spin–orbit coupling", "program": "dft", "known_error": "We have no test on such magnets, and in our tests on four magnetic dioxides of actinides HSE06 missed the measured gap by 0.3 eV on average."}, "notes": ["Whether the gap is direct is judged in the zone of the magnetic cell, which is twice as large as the crystal's primitive cell and folds its bands.", "Spin–orbit coupling, which is left out, splits a partly filled f shell, and may change this gap markedly.", "The remaining notes are on the crystal's structure and ground state.", "A partly filled 5f shell has several states in r²SCAN, and a calculation can end in one that is up to 0.1 eV per atom above the lowest, with another gap and another ranking of the magnetic orders.", "r²SCAN puts the filled 5f levels of plutonium too high and the empty ones too low, so the real gap may be much wider than r²SCAN's, as it was by 1.5 to 2 eV in our tests of three dioxides.", "r²SCAN can choose the wrong magnetic order, or give one to a crystal that really has none."], "caution": "The crystal's structure or ground state is in some doubt; see the notes after the results.", "structure": {"cell": {"a": 7.44, "c": 4.634}, "sites": [["Na", "8h", 0.1991, 0.4027, 0], ["Pu", "2a", 0, 0, 0], ["O", "2b", 0, 0, 0.5], ["O", "8h", 0.0781, 0.7434, 0]], "relaxed_in": "r²SCAN", "starting_structure": "a calculated one, made by putting other elements into a structure from the Materials Project or the Crystallography Open Database and relaxing it with the learned potential PET-OMat"}, "values": {"band_gap_eV": 2.85, "gap_type": "direct", "least_direct_gap_eV": 2.85, "band_gap_with_spin_orbit_eV": null}, "ground_state": {"method": "r²SCAN", "program": "dft", "energy_above_hull_meV_per_atom": 1, "band_gap_eV": 1.05, "band_gap_with_spin_orbit_eV": 0.91, "magnetic_order": "antiferromagnetic"}, "notes_on_the_results": {"notes": ["HSE06 with spin–orbit coupling isn't set up here for magnets. The change that the coupling makes in r²SCAN would leave a gap of 2.72 eV, but what it does to this partly filled shell there needn't hold in HSE06.", "The remaining notes are on the crystal's structure and ground state.", "The ground state's moments on plutonium are the spins alone, without the orbital moments that spin–orbit coupling brings. The real moments on plutonium, and their order, may be quite different, or they may vanish.", "In its magnetic order, a distortion strains the crystal by up to 0.3% and shifts atoms by up to 0.01 Å, which is averaged out in the structure that is given."]}, "run_times": {"this_property": ["HSE06 single point with band energies, with its SCF unconverged, 2 runs (20 atoms, 45 k-points, bands at 8 k-points, spin-polarised): 78 s to 6.3 min each on 16 vCPUs.", "PBEsol+U single point, 2 runs (20 atoms, 12 k-points, spin-polarised): 16 to 61 s each on 4 vCPUs (Intel Xeon).", "PBEsol+U single point (20 atoms, 12 k-points, spin-polarised): 38 s on 16 vCPUs (Intel Xeon).", "PBEsol+U search for the lowest filling of the orbitals (20 atoms, 12 k-points, spin-polarised, light settings): 49 s on 4 vCPUs (Intel Xeon).", "HSE06 single point with band energies (20 atoms, 45 k-points, bands at 8 k-points, spin-polarised): 17 min on 16 vCPUs (Intel Xeon).", "Together these used 7.0 vCPU-hours."]}}